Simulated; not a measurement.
{"formula": "Gd3AlO6", "space_group": "Cmc2_1", "property": "electronic permittivity and Born charges", "method": {"name": "HSE06 perturbation theory, with the ions held, on the structure from r²SCAN, in its magnetic order", "program": "dft", "known_error": "In our tests of HSE06 on 15 magnetic insulators, beside four in which it gave no value or didn't finish, the electronic permittivity was typically 6% from the measured one, and no crystal's mean error was much over 10%, except in two compounds of Eu, whose values were 20 and 51% too high."}, "notes": ["The indices and the reflectance, at normal incidence, hold well below the gap and above the vibrations, and the polarisability is by Clausius and Mossotti's relation. A single permittivity is a mean over directions, and the single index and the reflectance follow from the mean electronic permittivity. The principal indices are listed lowest first, and the birefringence is their spread.", "Tensors have x along a and y in the plane of a and b, and a Born tensor is that of the atom at its site's listed position, with a row for each direction of the field. An element's sites are numbered in the structure's order.", "The structure's stability wasn't tested in HSE06.", "The remaining notes are on the crystal's structure and ground state.", "The gap in r²SCAN is typically 20 to 30% too narrow, by our tests.", "r²SCAN can choose the wrong magnetic order, or give one to a crystal that really has none."], "caution": "The crystal's structure or ground state is in some doubt; see the notes after the results.", "values": {"electronic_permittivity": 3.68, "refractive_index": 1.92, "principal_refractive_indices": [1.906, 1.923, 1.924], "birefringence": 0.018, "reflectance_below_the_gap": 0.099, "electronic_polarisability_Å3_per_formula_unit": 15.4, "electronic_permittivity_tensor": [[3.7, 0, 0], [0, 3.63, 0], [0, 0, 3.7]], "born_charges_e": [{"site": "Gd1", "mean": 3.77, "tensor": [[3.77, 0, 0], [0, 3.68, -0.15], [0, -0.19, 3.85]]}, {"site": "Gd2", "mean": 3.84, "tensor": [[3.94, 0.32, 0.13], [0.3, 3.82, -0.04], [0.17, -0.03, 3.77]]}, {"site": "Al", "mean": 2.56, "tensor": [[2.35, 0, 0], [0, 2.49, -0.1], [0, 0, 2.83]]}, {"site": "O1", "mean": -2.27, "tensor": [[-2.07, 0, 0], [0, -2.18, 0.03], [0, -0.03, -2.55]]}, {"site": "O2", "mean": -2.21, "tensor": [[-2.25, 0, 0], [0, -2.35, 0.2], [0, 0.24, -2.03]]}, {"site": "O3", "mean": -2.26, "tensor": [[-2.2, 0.21, 0.14], [0.26, -2.46, -0.28], [0.21, -0.27, -2.11]]}, {"site": "O4", "mean": -2.51, "tensor": [[-2.64, -0.07, -0.21], [-0.05, -2.18, -0.17], [-0.16, -0.11, -2.71]]}]}, "structure": {"cell": {"a": 8.952, "b": 11.218, "c": 5.43}, "sites": [["Gd", "4a", 0, 0.1042, 0], ["Gd", "8b", 0.1923, 0.3938, 0.0432], ["Al", "4a", 0, 0.3062, 0.5801], ["O", "4a", 0, 0.2862, 0.2572], ["O", "4a", 0, 0.454, 0.7], ["O", "8b", 0.1518, 0.2393, 0.7399], ["O", "8b", 0.16, 0.0143, 0.2737]], "relaxed_in": "r²SCAN", "starting_structure": "a calculated one from the Open Quantum Materials Database"}, "ground_state": {"method": "r²SCAN", "program": "dft", "energy_above_hull_meV_per_atom": 12, "magnetic_order": "ferrimagnetic", "kind_of_order_is_decided_in_this_method": false}, "notes_on_the_results": {"notes": ["The field's k-mesh was a little too coarse. So HSE06's response is corrected by half of the change that PBEsol shows from that mesh to a converged one, since HSE06's electronic permittivity changed by about that share in our tests. Uncorrected, the mean electronic permittivity is 3.63.", "The remaining notes are on the crystal's structure and ground state.", "The magnetic order is undecided, since the lowest states are too close to rank with confidence.", "The gap depends on the order: in r²SCAN and on the same k-points, another state, with opposed spins and no net moment, has a gap that is 0.08 eV wider."]}, "run_times": {"this_property": ["HSE06 single point (20 atoms, 8 k-points, spin-polarised): 35 s on 16 vCPUs (AMD EPYC).", "HSE06 DFPT permittivity and Born charges with their ground state (20 atoms, 8 k-points, spin-polarised): 14 min on 16 vCPUs (AMD EPYC).", "PBEsol single point (20 atoms, 48 k-points, spin-polarised): 19 s on 4 vCPUs (AMD EPYC).", "PBEsol single point (20 atoms, 180 k-points, spin-polarised): 24 s on 16 vCPUs (AMD EPYC).", "PBEsol single point with band energies, 2 runs (20 atoms, 180 k-points, spin-polarised): 18 s (bands at 8 k-points) and 30 s (bands at 57 k-points) on 16 vCPUs (AMD EPYC).", "PBEsol DFPT permittivity and Born charges with their ground state (20 atoms, 8 k-points, spin-polarised): 2.7 min on 4 vCPUs (AMD EPYC).", "PBEsol DFPT permittivity and Born charges with their ground state (20 atoms, 48 k-points, 96-point k-mesh for the field's response in a reduced basis, spin-polarised): 3.7 min on 16 vCPUs (AMD EPYC).", "Together these used 5.4 vCPU-hours."]}}